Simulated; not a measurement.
{"formula": "TiIrAs", "space_group": "F-43m", "property": "piezoelectric response", "method": {"name": "r²SCAN, from the Berry phases and stresses of strained cells, the Born charges and the vibrations at Γ, at 0 K", "program": "dft", "known_error": "In our tests of r²SCAN on three crystals like wurtzite, d₃₃ was 2 to 20% from the measured one, and a soft crystal's coefficients, or those whose electrons' and atoms' parts largely cancel, can be much further off."}, "notes": ["The coefficients are the independent ones of one domain, in Voigt's notation, with x along a and y in the plane of a and b. e is for a held strain, and d for a free crystal. Both change sign in the inverted crystal.", "The values leave out spin–orbit coupling.", "The remaining notes are on the crystal's structure and ground state.", "The gap in r²SCAN is typically 20 to 30% too narrow, by our tests.", "With spin–orbit coupling a gap in r²SCAN is usually too narrow, so it needn't be nearer the real one than the gap without."], "values": {"largest_longitudinal_e_C_per_m2": 0.47, "largest_longitudinal_d_pC_per_N": 2.8, "largest_shear_d_pC_per_N": 4.8, "size_of_hydrostatic_d_pC_per_N": 0.0, "largest_longitudinal_g_mV_m_per_N": 13.0, "largest_thickness_coupling_k2_percent": 0.4, "largest_shear_thickness_coupling_k2_percent": 0.9, "largest_clamped_film_e31f_C_per_m2": 0.45, "largest_harvesting_figure_GPa": 0.94, "e_C_per_m2": {"e14": -0.41}, "d_pC_per_N": {"d14": -4.8}, "elastic_constants_GPa": {"C11": 255, "C12": 150, "C44": 84.7}}, "structure": {"cell": {"a": 5.901}, "sites": [["Ti", "4a", 0, 0, 0], ["Ir", "4c", 0.25, 0.25, 0.25], ["As", "4b", 0.5, 0.5, 0.5]], "relaxed_in": "r²SCAN", "starting_structure": "a calculated one from the Open Quantum Materials Database"}, "ground_state": {"method": "r²SCAN", "program": "dft", "energy_above_hull_meV_per_atom": 0, "magnetic_order": "none"}, "notes_on_the_results": {"notes": ["The longitudinal e is largest in size along [111], at −0.47 C/m². Of that, −0.47 comes from the electrons with the atoms held, and 0.00 from the atoms' shifts.", "A plate's most nearly longitudinal thickness vibration has a coupling k² of up to 0.4%, with the plate's normal along [111]. Along it, the static permittivity with the cell held is 24.2, and the stiffness against stretching is 298 GPa. A shear thickness vibration's k² is up to 0.9%, with the normal along [110]. Its motion is along (x, y, z) = (0.00, 0.00, 1.00), with an e of 0.41 C/m² in size and a stiffness at zero field of 84.7 GPa. The static permittivity along that normal is 24.2.", "In a film that its substrate holds in the plane, the transverse coefficient e₃₁,f, which is the charge on its faces for a stretch in the plane, is up to 0.45 C/m² in size, with the film's normal along (x, y, z) = (0.54, 0.54, 0.65). With that normal, e₃₁,f is +0.45 C/m² for a stretch along (x, y, z) = (0.71, −0.71, 0.00), against +0.41 for one across that. Of the +0.45, +0.45 comes from the electrons with the atoms held, and 0.00 from the atoms' shifts. The harvesting figure e₃₁,f²/ε is up to 0.94 GPa, with the normal along (x, y, z) = (0.54, 0.54, 0.65), where the film's relative permittivity is 24.3.", "In size, the largest longitudinal d is 2.8 pC/N, along [111]. The largest voltage coefficient g of a plate with electrodes on its faces, which is d over the free crystal's permittivity, both along its normal, is 13.0 mV m/N, along [111]. The largest shear coefficient of any cut is 4.8 pC/N in size, with the field along [001], and the shear in the plane normal to the field. The crystal isn't polar, so an equal pressure on all sides gives no polarisation."]}, "run_times": {"this_property": ["r²SCAN DFPT Γ-point phonons, permittivity and Born charges with their ground state (3 atoms, 432 k-points, further k-points of its own for the field's response): 19 s on 4 vCPUs (AMD EPYC).", "r²SCAN single point with Berry-phase polarisation, 3 runs (3 atoms, 8×8×8 k-mesh): 9 to 11 s each on 4 vCPUs (AMD EPYC), summing to 31 s.", "Together these used 3.3 vCPU-minutes."]}}